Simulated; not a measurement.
{"subject": "2H-MoTe₂ with N on 2.08% of the Te sites (5.4×10²⁰ cm⁻³)", "series": ["Dopants on 2.08% of the Te sites of 2H-MoTe₂ (5.4×10²⁰ cm⁻³)", "N on Te in 2H-MoTe₂"], "host": {"name": "2H-MoTe₂", "space_group": "P6_3/mmc", "conventional_vectors_ang": {"a": [3.542, 0.0, 0.0], "b": [-1.771, 3.068, 0.0], "c": [0.0, 0.0, 14.181]}, "about": "Its lattice was relaxed beforehand in our DFT code, with r²SCAN+rVV10. It's the bulk layered crystal, and not a monolayer. Where the cell has several layers, only one holds a dopant.", "conduction_edge_at": "0.58 of the way from Γ to K", "valence_edge_at": "Γ"}, "cell": {"about": "One neutral dopant in a periodic cell with the undoped lattice, so the dopants form an ordered array, all of them substitutional, with no pairs, clusters or compensating defects. It doesn't show whether so much can be dissolved, or how much of it would be active in a real sample. In particular, one neutral dopant can't form a negative DX centre by taking another's electron.", "formula": "Mo24Te47N", "nearest_dopants_apart_ang": 12.3, "vectors_ang": [[0.0, 12.271, 0.0], [-10.627, 6.135, 0.0], [0.0, 0.0, 14.181]]}, "structure": {"method": "r²SCAN+rVV10 in VASP 6.6.1 (our patched build), on a k-mesh of 3×3×3, through Γ, with our own optimiser. PBEsol first relaxed 6 starts with no symmetry in a cell of 72 atoms: the dopant on its site, with its neighbours moved out or in, with a bond broken in either of two ways, and shaken. r²SCAN+rVV10 then relaxed the lowest few there, each with the symmetry that it nearly had, and the best once more with no symmetry and a bond stretched. A form with less symmetry is taken only if it's lower by about 0.03 eV. In r²SCAN+rVV10, a dopant whose valence differs from the replaced atom's began with a moment, and unless one is given lost it, or was lower without it. A hybrid's own relaxation, which wasn't run, might trap a carrier that this leaves free.", "site": "Te site, beside 3 Mo", "point_group": "3m", "keeps_the_site's_symmetry": true, "dopant's_move_ang": 0.99, "bonds_ang": ["Mo 1.991", "Mo 1.991", "Mo 1.991"], "moment_bohr_magnetons": 0.63, "the_replaced_atom's_bonds_ang": ["Mo 2.722", "Mo 2.722", "Mo 2.722"], "atoms_near_the_dopant_ang": ["N 0.000 0.000 0.000", "Mo 0.000 1.805 0.841", "Mo -1.563 -0.903 0.841", "Mo 1.563 -0.903 0.841", "Te 0.000 0.000 2.927", "Te -1.708 2.987 -0.982", "Te 3.441 -0.014 -0.982", "Te 1.708 2.987 -0.982", "Te -1.733 -2.973 -0.982", "Te -3.441 -0.014 -0.982", "Te 1.733 -2.973 -0.982", "Mo 3.546 2.047 0.780", "Mo 0.000 -4.094 0.780", "Mo -3.546 2.047 0.780"]}, "lattice_strain": {"method": "r²SCAN+rVV10 in VASP 6.6.1 (our patched build): the doped cell's stress, less the undoped cell's and corrected for the plane waves' cutoff and the forces left on its atoms, over the host's stiffness. This is the strain that would free the cell, to first order, averaged over the dopant's orientations. It includes the free carriers' own effect. The bands below are at the undoped lattice, and the gap's further change is the undoped host's under this strain, in r²SCAN+rVV10.", "known_error": "Against measured lattices, for 17 dopants in Si, Ge, diamond, GaAs, GaSb and two oxides, the median error in the strain over the dopants' density was 0.25 Å³, or 9%, with every sign right, which passed our check. In those oxides, Nb's in SrTiO₃ was 1% too large, and Sn's in In₂O₃ 37% too small. It has no layered host.", "mean_linear_strain_percent": -0.229, "by_axis_percent": {"across c": -0.343, "along c": 0.0}, "linear_strain_over_the_dopants'_density_ang3": -4.23, "gap's_further_change_eV": 0.009}, "bands": {"method": "Each method is a self-consistent run in VASP 6.6.1 (our patched build) on the structure above, with a Gaussian smearing of 0.08 eV and no spin–orbit coupling. Our own script unfolds its orbitals by projecting them on the host's Bloch states. A doped cell's band edge is where most of the weight of the host's edge state has gone, so the dopant's own states may lie in the gap beyond it. Where the dopant splits degenerate states, an edge or valley is the mean of those that fold onto one k-point of the cell. Changes are from the same cell with no dopant, and an edge's own shift is against the mean potential at the cores of the host's atoms beyond the dopant's neighbours. A share on an atom is that of the weight within all the atoms' spheres. Carriers count as free where over half of their orbital (or 35%, if that gives a whole number of them) lies on the host's few states nearest the edge, or nearly all on its nearest dozen, and the edge itself holds some. Two filled orbitals that share one such state evenly count as one. The plane waves reach 430 eV, with the PAW files Mo_sv, N_GW and Te_GW. Levels are from the doped cell's valence edge, and their ranges are over the k-points that were run. The dopant's own are the states with over a quarter of their weight on it, within the energies that were looked at. For these levels, an edge that isn't well defined is taken as the undoped cell's, aligned by the potential at the cores, or, in a cell with no free carriers or partly filled band, as its lowest empty level, if that is higher.", "known_error": "Which of a dopant's carriers are bound, and its own levels, weren't checked against measurements, and one dopant in a cell can't be a mixture of charge states. Mo on 6.25% of In₂O₃'s In sites has no free electrons here in HSE06, though measured Mo-doped films have 2 to 5×10²⁰ cm⁻³. In our tests on F in ZnO and Al in Si, a cutoff of 620 eV with finer grids moved the meta-GGAs' change of gap, Fermi level and mass by at most 1%. For Al in 54 atoms of Si, a finer k-mesh moved HSE06's by 3%, 1% and under 1%. The array's shape matters. For 147 dopants in two shapes of cell, scaled to one concentration, r²SCAN's change of gap differed by a median of 0.012 eV (28% of it), and for one in ten by over 0.04 eV, or more than its own size.", "r²SCAN, a meta-GGA": {"k_mesh": "3×3×3, through Γ", "spin": "It was started with a moment, and the array's moments are all parallel. An edge's level is the two spins' mean.", "outcome": "The dopant mixes so strongly with the host's valence band that its holes are neither clearly free nor clearly bound, so they are given no number, Fermi level or mass.", "moment_bohr_magnetons": {"cell": 0.67, "in_the_dopant's_sphere": 0.08, "in_its_neighbours'": -0.02}, "undoped_gap_eV": 0.878, "conduction_edge": {"shift_eV": 0.067, "weight_kept_percent": 85, "on_the_dopant_percent": 0.1, "split_in_the_minority_spin_between": [{"shift_eV": 0.028, "weight_percent": 50}, {"shift_eV": 0.129, "weight_percent": 31}], "minority_spin_over_majority_eV": 0.017}, "valence_edge": {"note": "It isn't well defined, since the dopant spreads its weight over levels that lie well apart.", "split_in_the_minority_spin_between": [{"shift_eV": -0.269, "weight_percent": 41}, {"shift_eV": 0.291, "weight_percent": 51}]}, "next_valleys": [{"band": "conduction", "at": "K", "from_the_edge_when_undoped_eV": 0.139, "change_eV": -0.111}, {"band": "valence", "at": "K", "from_the_edge_when_undoped_eV": 0.071, "change_eV": null}], "impurity_bands_in_the_gap": [{"spin": "majority", "mean_eV": 0.12, "range_eV": [0.03, 0.21], "filled_percent": 83, "on_the_dopant_percent": 7, "on_its_neighbours_percent": 14, "can_hold_electrons": 1}, {"spin": "minority", "mean_eV": 0.26, "range_eV": [0.19, 0.33], "filled_percent": 17, "on_the_dopant_percent": 8, "on_its_neighbours_percent": 13, "can_hold_electrons": 1}], "energies_looked_at_eV": [-1.3, 1.7]}, "TASK, a meta-GGA made for band gaps": {"k_mesh": "3×3×3, through Γ", "spin": "It was started with a moment, and the array's moments are all parallel. An edge's level is the two spins' mean.", "outcome": "The dopant mixes so strongly with the host's valence band that its holes are neither clearly free nor clearly bound, so they are given no number, Fermi level or mass.", "moment_bohr_magnetons": {"cell": 0.78, "in_the_dopant's_sphere": 0.11, "in_its_neighbours'": -0.04}, "undoped_gap_eV": 1.085, "conduction_edge": {"shift_eV": 0.061, "weight_kept_percent": 86, "on_the_dopant_percent": 0.1, "split_in_the_minority_spin_between": [{"shift_eV": -0.029, "weight_percent": 16}, {"shift_eV": 0.087, "weight_percent": 64}], "minority_spin_over_majority_eV": 0.024}, "valence_edge": {"note": "It isn't well defined, since the dopant spreads its weight over levels that lie well apart.", "split_in_the_minority_spin_between": [{"shift_eV": -0.269, "weight_percent": 44}, {"shift_eV": 0.347, "weight_percent": 49}]}, "next_valleys": [{"band": "conduction", "at": "K", "from_the_edge_when_undoped_eV": 0.027, "change_eV": -0.106}, {"band": "valence", "at": "K", "from_the_edge_when_undoped_eV": 0.04, "change_eV": null}], "impurity_bands_in_the_gap": [{"spin": "majority", "mean_eV": 0.13, "range_eV": [0.04, 0.22], "filled_percent": 89, "on_the_dopant_percent": 7, "on_its_neighbours_percent": 16, "can_hold_electrons": 1}, {"spin": "minority", "mean_eV": 0.3, "range_eV": [0.24, 0.38], "filled_percent": 11, "on_the_dopant_percent": 8, "on_its_neighbours_percent": 14, "can_hold_electrons": 1}], "energies_looked_at_eV": [-1.2, 1.9]}, "LAK, a meta-GGA made for gaps and bonding": {"k_mesh": "3×3×3, through Γ", "spin": "It was started with a moment, and the array's moments are all parallel. An edge's level is the two spins' mean.", "outcome": "The dopant mixes so strongly with the host's valence band that its holes are neither clearly free nor clearly bound, so they are given no number, Fermi level or mass.", "moment_bohr_magnetons": {"cell": 0.94, "in_the_dopant's_sphere": 0.12, "in_its_neighbours'": -0.12}, "undoped_gap_eV": 0.941, "conduction_edge": {"shift_eV": 0.066, "weight_kept_percent": 85, "on_the_dopant_percent": 0.1, "split_in_the_minority_spin_between": [{"shift_eV": 0.04, "weight_percent": 56}, {"shift_eV": 0.15, "weight_percent": 27}], "minority_spin_over_majority_eV": 0.032}, "valence_edge": {"note": "It isn't well defined, since the dopant spreads its weight over levels that lie well apart.", "split_in_the_minority_spin_between": [{"shift_eV": -0.254, "weight_percent": 44}, {"shift_eV": 0.36, "weight_percent": 48}]}, "gap_between_the_cell's_filled_and_empty_bands_at_the_k_points_run_eV": 0.112, "next_valleys": [{"band": "conduction", "at": "K", "from_the_edge_when_undoped_eV": 0.172, "change_eV": -0.112}, {"band": "valence", "at": "K", "from_the_edge_when_undoped_eV": 0.025, "change_eV": null}], "impurity_bands_in_the_gap": [{"spin": "majority", "mean_eV": 0.07, "range_eV": [-0.03, 0.17], "filled_percent": 97, "on_the_dopant_percent": 7, "on_its_neighbours_percent": 15, "can_hold_electrons": 1}, {"spin": "minority", "mean_eV": 0.34, "range_eV": [0.28, 0.4], "filled_percent": 3, "on_the_dopant_percent": 8, "on_its_neighbours_percent": 13, "can_hold_electrons": 1}], "energies_looked_at_eV": [-1.2, 1.8]}, "no_result": {"HSE06": "It wasn't run in this cell."}}, "run_times": ["PBEsol relaxation of a doped cell in VASP, 9 runs (72 atoms): 723 to 2,519 s each on 16 vCPUs (AMD EPYC, Intel Xeon).", "r²SCAN+rVV10 relaxation of a doped cell in VASP, 4 runs (72 atoms): 3,544 to 9,817 s each on 32 vCPUs (AMD EPYC, Intel Xeon).", "r²SCAN bands of the doped cell in VASP (72 atoms): 2,608 s on 32 vCPUs (AMD EPYC).", "r²SCAN bands of the undoped cell in VASP (72 atoms): 1,068 s on 32 vCPUs (Intel Xeon).", "TASK bands of the doped cell in VASP (72 atoms): 3,002 s on 32 vCPUs (AMD EPYC).", "TASK bands of the undoped cell in VASP (72 atoms): 997 s on 32 vCPUs (AMD EPYC).", "LAK bands of the doped cell in VASP (72 atoms): 2,615 s on 32 vCPUs (Intel Xeon).", "LAK bands of the undoped cell in VASP (72 atoms): 1,591 s on 32 vCPUs (Intel Xeon).", "r²SCAN+rVV10 stress of the doped cell in VASP (72 atoms): 11,174 s on 32 vCPUs (Intel Xeon).", "r²SCAN+rVV10 stress of the undoped cell in VASP (72 atoms): 1,486 s on 32 vCPUs (AMD EPYC)."]}